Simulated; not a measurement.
{"formula": "MnTi2(PO4)3", "space_group": "R-3c", "property": "band gap", "method": {"name": "HSE06, without phonons or spin–orbit coupling", "program": "dft", "known_error": "In our tests on 44 magnetic insulators of 3d metals, HSE06 missed the measured gap, mostly an edge of absorption, by 0.7 eV on average, and was usually too wide."}, "notes": ["Those differ slightly, which adds to the error of any difference between the runs, and can by itself fail a check.", "HSE06's band edges were sought on its k-mesh, at points where the ground state's bands lie at or near their edges, and where its own levels pointed to a narrower gap. So a place that symmetry doesn't fix is usually taken from those bands, and is only rough.", "HSE06 can hold up moments and open a false gap in a compound that is really a metal, as many with one d electron or a mixed valence are.", "Coordinates of k are in the reciprocal axes of the conventional cell.", "The remaining notes are on the crystal's structure and ground state.", "r²SCAN+U can choose the wrong magnetic order, or give one to a crystal that really has none."], "caution": "The crystal's structure or ground state is in some doubt; see the notes after the results.", "values": {"band_gap_eV": 0.41, "gap_type": "direct", "valence_top_at": "near k = (0, 0, 0.9)", "conduction_bottom_at": "near k = (0, 0, 0.9)", "least_direct_gap_eV": 0.41, "sizes_of_the_largest_moments_within_atomic_spheres_μB": {"Mn": 4.37, "Ti": 0.36}}, "structure": {"cell": {"a": 8.623, "c": 20.936}, "sites": [["Mn", "6b", 0, 0, 0], ["Ti", "12c", 0, 0, 0.1445], ["P", "18e", 0.2934, 0, 0.25], ["O", "36f", -0.003, 0.1914, 0.1901], ["O", "36f", 0.0196, 0.1856, 0.9219]], "relaxed_in": "r²SCAN+U (U = 1.7 eV on Mn and 1.4 eV on Ti)", "starting_structure": "a calculated one from the Materials Project"}, "ground_state": {"method": "r²SCAN+U", "program": "dft", "energy_above_hull_meV_per_atom": 1, "band_gap_eV": 0.22, "magnetic_order": "ferrimagnetic", "kind_of_order_is_decided_in_this_method": false}, "notes_on_the_results": {"notes": ["Both edges belong to the minority spin.", "The remaining notes are on the crystal's structure and ground state.", "The magnetic order is undecided, since the lowest states are too close to rank with confidence."]}, "run_times": {"this_property": ["HSE06 single point with band energies, 2 runs (36 atoms, 16 k-points, spin-polarised): 2.5 min (bands at 7 k-points) and 3.1 min (bands at 11 k-points) on 16 vCPUs (AMD EPYC).", "PBEsol+U single point, 2 runs (36 atoms, 9 k-points, spin-polarised): 18 to 22 s each on 4 vCPUs (AMD EPYC).", "PBEsol+U search for the lowest filling of the orbitals (36 atoms, 9 k-points, spin-polarised, light settings): 3.7 min on 4 vCPUs (AMD EPYC).", "HSE06 single point with band energies (36 atoms, 16 k-points, bands at 7 k-points, spin-polarised): 8.7 min on 16 vCPUs (AMD EPYC).", "Together these used 4.1 vCPU-hours."]}}